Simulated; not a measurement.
{"formula": "ScTi2NiIr2Al3", "space_group": "Amm2", "property": "Mössbauer parameters", "of": {"nucleus": "193Ir"}, "method": {"name": "r²SCAN", "program": "dft", "known_error": "These runs use's own PAW data, which differ from the ground state's."}, "notes": ["Spin–orbit coupling is left out, which can move the gradients at and beside Ir. In our tests it moved some heavy elements' by next to nothing, and Bi's in Bi₂Se₃ by over half."], "structure": {"cell": {"a": 3.075, "b": 12.488, "c": 7.137}, "sites": [["Sc", "2a", 0, 0, 0], ["Ti", "4d", 0, 0.1959, 0.4046], ["Ni", "2a", 0, 0, 0.6021], ["Ir", "4e", 0.5, 0.1733, 0.1077], ["Al", "2b", 0.5, 0, 0.3452], ["Al", "4e", 0.5, 0.1317, 0.7308]], "relaxed_in": "r²SCAN", "starting_structure": "a calculated one from the Open Quantum Materials Database"}, "values": {"sites": {"Ir": {"isomer_shift_mm_per_s": 1.52, "quadrupole_splitting_mm_per_s": 3.59, "Vzz_1e21_V_per_m2": 23.0, "asymmetry": 0.26, "Vzz_axis": "along a"}}}, "ground_state": {"method": "r²SCAN", "program": "dft", "energy_above_hull_meV_per_atom": 61, "magnetic_order": "none"}, "notes_on_the_results": {"notes": ["The parameters are for atoms at rest. Velocities are for the γ ray of 73 keV. The splitting has the sign of eQVzz, for the ground level's tabulated quadrupole moment Q of +751 mb (Stone, IAEA, INDC(NDS)-0833, 2021).", "By Löwdin's projections in the DFT code, Ir's d orbitals hold 8.03 electrons, and dxy + dx²−y² − (dxz + dyz)/2 − dz² is +0.09, with z along the axis of Vzz. These counts move charge from anions to cations, so they compare only between sites with like neighbours, and to about 0.03 electron. A positive imbalance makes Vzz more positive, but uneven p orbitals, which aren't counted, often outweigh it.", "The isomer shift is against Ir metal, from the density at the nucleus by a straight line that is fitted to the measured shifts of 7 sites. So few sites make the known error itself unsure, and five of them are complex ions, which we calculated in salts of our own choice."]}, "run_times": {"this_property": ["r²SCAN single point with electric field gradients (9 atoms, 2,880 k-points): 2.9 min on 4 vCPUs (Intel Xeon).", "r²SCAN single point with electric field gradients on a coarser k-mesh as a check (9 atoms, 1,440 k-points): 52 s on 4 vCPUs (Intel Xeon).", "r²SCAN single point (9 atoms, 660 k-points): 49 s on 4 vCPUs (AMD EPYC).", "Together these used 18 vCPU-minutes."]}}